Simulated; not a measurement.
{"formula": "Rb2PtI6", "space_group": "Fm-3m", "property": "surface energy and band edges", "of": {"face": "(1 1 0)", "termination": "2 I, with Rb2PtI2 at 1.90 Å beneath it as cut"}, "method": {"name": "r²SCAN+rVV10 on a slab, with HSE06 for the band edges that are marked so", "program": "dft", "known_error": "In our tests on ten faces, ionisation energies were on average 0.4 eV off in HSE06 and 0.8 in r²SCAN, and up to 1.1 and 1.7 too low (MgO), and seven faces' affinities 0.3 and 0.4 eV off on average, and up to 0.9 and 1.2; the surface energy is untested."}, "notes": ["The cut parts a slightly buckled plane of atoms, and a face that ends in the whole plane can have very different values.", "The cut breaks 13.6 Rb–I (3.95 Å) bonds per nm², for the two new faces together.", "The slab is bare and stoichiometric. A learned potential (PET-OMat) chose its cut and starting positions, from which r²SCAN+rVV10 relaxed it, with its middle held. A reconstruction may have been missed.", "The values leave out spin–orbit coupling."], "caution": "The crystal's structure or ground state is in some doubt; see the notes after the results.", "values": {"surface_energy_J_per_m2": 0.19, "ionisation_energy_eV": 5.99, "electron_affinity_eV": 5.54, "ionisation_energy_hse06_eV": 6.35, "electron_affinity_hse06_eV": 5.33, "gap_at_face_eV": 0.45, "tensile_surface_stress_averaged_over_directions_N_per_m": 0.0, "outer_atoms_move_out_from_slab_middle_A": {"I": -0.06}}, "structure": {"cell": {"a": 11.178}, "sites": [["Rb", "8c", 0.25, 0.25, 0.25], ["Pt", "4a", 0, 0, 0], ["I", "24e", 0.2403, 0, 0]], "relaxed_in": "r²SCAN+rVV10", "starting_structure": "a measured one from the Crystallography Open Database", "slab": {"atoms": 45, "thickness_A": 19.8, "surface_cell": {"a": 7.9, "b": 11.18, "gamma": 90.0}}}, "ground_state": {"method": "r²SCAN+rVV10", "program": "dft", "energy_above_hull_meV_per_atom": 0, "magnetic_order": "none"}, "notes_on_the_results": {"notes": ["The remaining notes are on the crystal's structure and ground state.", "An estimate puts this formula's other structure higher. It rests on a stored DFT result in the DFT code's r²SCAN, shifted by a fit to the scale of the DFT code's r²SCAN+rVV10. Only the shift depends on a structure that a learned potential relaxed.", "In r²SCAN+rVV10, a gap as narrow as this crystal's is often half the real one, or less."]}, "run_times": {"this_property": ["The learned potential PET-OMat, first guess at the structure, which DFT may not use (9 atoms): 13 s on 4 vCPUs (AMD EPYC).", "The learned potential PET-OMat, screening and relaxations of candidate slabs, 3 runs (at most 128 atoms): from 61 s (1 face) to 5.3 min (7 faces) on 16 vCPUs, summing to 7.8 min.", "r²SCAN+rVV10 relaxation in a fixed cell, 5 runs (cell with vacuum): from 13 s (18 atoms, 9 k-points, 4 steps) to 66 s (36 atoms, 9 k-points, 6 steps) on 16 vCPUs (Intel Xeon), summing to 2.8 min.", "r²SCAN+rVV10 single point, 6 runs: from 10 s (9 atoms, 108 k-points) to 77 s (27 atoms, 6 k-points, cell with vacuum) on 4 vCPUs, summing to 3.3 min.", "r²SCAN+rVV10 single point, 4 runs (cell with vacuum): from 25 s (27 atoms, 16 k-points) to 52 s (45 atoms, 12 k-points) on 16 vCPUs, summing to 2.3 min.", "r²SCAN+rVV10 single point with band energies, 2 runs (cell with vacuum): 23 s (27 atoms, 16 k-points, bands at 7 k-points) and 89 s (45 atoms, 12 k-points, bands at 14 k-points) on 16 vCPUs (Intel Xeon).", "r²SCAN+rVV10 single point with band energies (9 atoms, 4×4×4 k-mesh, bands at 1 k-point): 14 s on 4 vCPUs (Intel Xeon).", "HSE06 single point (9 atoms, 4×4×4 k-mesh): 21 s on 16 vCPUs (AMD EPYC).", "HSE06 single point, 2 runs (cell with vacuum): 66 s (18 atoms, 9 k-points) and 3.2 min (27 atoms, 6 k-points) on 16 vCPUs (Intel Xeon).", "Together these used 5.4 vCPU-hours.", "These runs were for 3 cuts of its faces together."]}}